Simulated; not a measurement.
{"formula": "Sc2Ir3Ga", "space_group": "P6_3/mmc", "property": "Bader charges", "method": {"name": "r²SCAN, with Bader's analysis of the density", "program": "our DFT code", "known_error": "In our tests on over 100 crystals, our DFT code's and VASP's mean charges of an element differed by 0.01 e in the median, and by about 0.3 e at most, in perchlorates, where our DFT code's match a calculation with all the electrons."}, "notes": ["A Bader charge is not an oxidation state: in a salt it's usually smaller, and in an alloy it also counts how the atoms share the space.", "Our own script averages the atoms' charges, and gives any maximum of the density on a bond between two like atoms of a non-metal or metalloid to those atoms.", "Electrons between the atoms, as in an electride, count as an atom's unless the density has a maximum there.", "The values leave out spin–orbit coupling."], "caution": "The crystal's structure or ground state is in some doubt; see the notes after the results.", "values": {"mean_charges_e": {"Sc": 1.63, "Ir": -1.24, "Ga": 0.48}, "mean_basin_volumes_Å3": {"Sc": 10.7, "Ir": 21.6, "Ga": 12.0}}, "structure": {"cell": {"a": 5.406, "c": 7.76}, "sites": [["Sc", "4f", "1/3", "2/3", 0.0604], ["Ir", "6h", 0.8286, 0.6572, 0.25], ["Ga", "2a", 0, 0, 0]], "relaxed_in": "r²SCAN", "starting_structure": "a calculated one from the Open Quantum Materials Database"}, "ground_state": {"method": "r²SCAN", "program": "our DFT code", "energy_above_hull_meV_per_atom": 48, "magnetic_order": "none"}, "notes_on_the_results": {"notes": ["The remaining notes are on the crystal's structure and ground state.", "Another structure of this formula, one built by analogy with a form of Sc₂Rh₃Ga, in space group P-3m1, lies 36 meV per atom below the crystal."]}, "run_times": {"this_property": ["Our DFT code, r²SCAN single point with Bader charges (12 atoms, 567 k-points): 52 s on 4 vCPUs (Intel Xeon)."]}}